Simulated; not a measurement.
{"formula": "BaSnBi", "space_group": "Cmcm", "property": "orbital make-up of the electronic states", "method": {"name": "r²SCAN+rVV10, with Löwdin's projections of the states", "program": "our DFT code", "known_error": "In our tests on 61 crystals, our DFT code and VASP agreed within 0.05 eV on a centre and 1 point on a share nine times in ten, but another choice of orbitals often changes a share by 10 to 60% of itself, and typically moves a centre by 0.1 eV, or by 0.3 for an early metal's d and 0.7 for a metal's p."}, "notes": ["Our DFT code projects the states on free atoms' orbitals, made orthogonal by Löwdin's method, and our own script averages over energy, so counts and shares are approximate.", "A shell's centre is the mean energy of the middle 80% of its filled states, over all its element's atoms, and its marks are the means around their 10% and 90% points. Its count includes its share of the bonds, so a formally empty shell has one too.", "Energies are from the Fermi level, and states are counted down to −17 eV. A shell may have gaps between its marks, so its centre is a mean and needn't be a level. Weight in a distant band can pull a mark far out, and the centre too.", "Densities of states are of both spins, and are converged to about 5%, except beside narrow peaks and in dips. Those at the Fermi level are averaged over about 0.1 eV, so beside a steep edge they take in its tail.", "The rest of the states lies in shells that aren't named, such as most elements' outer s, or in no orbital, as between the atoms. Most metals' empty p shells aren't projected on, so their neighbours' counts and shares take in part of that weight.", "The empty d shell of Ba is projected on for the shares, and not for the counts.", "The d shell of Ba is wide enough to take in part of the neighbours' states, so its weight at the Fermi level can be too high.", "These states are calculated without spin–orbit coupling, which would split Ba 5p, Bi 6p and Sn 5p."], "values": {"filled_shells": {"Ba 5p": {"electrons_per_atom": 6.0, "centre_eV": -13.76, "lower_mark_eV": -14.0, "upper_mark_eV": -13.3}, "Sn 5s": {"electrons_per_atom": 1.8, "centre_eV": -6.53, "lower_mark_eV": -8.6, "upper_mark_eV": -1.9}, "Sn 5p": {"electrons_per_atom": 2.7, "centre_eV": -2.21, "lower_mark_eV": null, "upper_mark_eV": -0.6}, "Bi 6s": {"electrons_per_atom": 1.8, "centre_eV": -10.55, "lower_mark_eV": -11.5, "upper_mark_eV": -7.6}, "Bi 6p": {"electrons_per_atom": 4.0, "centre_eV": -1.89, "lower_mark_eV": -5.2, "upper_mark_eV": -0.5}}, "states_at_the_fermi_level_per_eV_per_atom": 0.37, "mean_states_per_eV_per_atom_in_ranges_from_the_fermi_level": {"−1.5 to 0 eV": 0.67, "−0.3 to 0 eV": 0.51, "0 to 0.3 eV": 0.3, "0 to 1.5 eV": 0.37}, "shares_at_the_fermi_level_percent": {"Bi 6p": 37, "Sn 5p": 31, "Ba 5d": 18, "Sn 5s": 8, "Bi 6s": 1, "the rest": 5}, "states_at_the_fermi_level_per_eV_per_atom_of_its_element": {"Ba 5d": 0.2, "Sn 5s": 0.089, "Sn 5p": 0.34, "Bi 6s": 0.014, "Bi 6p": 0.41}}, "structure": {"cell": {"a": 4.859, "b": 12.539, "c": 6.942}, "sites": [["Ba", "4c", 0, 0.3215, 0.25], ["Sn", "4a", 0, 0, 0], ["Bi", "4c", 0, 0.6108, 0.25]], "relaxed_in": "r²SCAN+rVV10", "starting_structure": "a calculated one from the Alexandria database"}, "ground_state": {"method": "r²SCAN+rVV10", "program": "our DFT code", "energy_above_hull_meV_per_atom": 57, "magnetic_order": "none"}, "notes_on_the_results": {"notes": ["Part of Sn 5p lies far down, among the s bands, which pull its lower mark down to −7.3 eV, so that isn't given as a value.", "Within 1.5 eV of the Fermi level the density of states, per eV and atom and averaged over about 0.1 eV, is highest (0.83) at the lower end of that range. Within 1.5 eV of the Fermi level it is lowest (0.28) at +0.10 eV."]}, "run_times": {"this_property": ["Our DFT code, r²SCAN+rVV10 single point with density of states, 2 runs (6 atoms, 320 k-points, 2,250-point k-mesh for the density of states): 33 to 37 s each on 16 vCPUs (AMD EPYC).", "Of these, the runs added for the analysis of the shells (methods run: r²SCAN+rVV10) used 9.9 vCPU-minutes.", "Of these, the runs added for the analysis of the Fermi level (methods run: r²SCAN+rVV10) used 8.8 vCPU-minutes.", "A calculation may also rest on runs that weren't added for it."]}}